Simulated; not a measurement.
{"formula": "Co8RhSe8", "space_group": "Fm-3m", "property": "magnetic moments under pressure", "method": {"name": "r²SCAN, from cells of slightly less and more volume with the shape and atoms relaxed, at 0 K", "program": "dft", "known_error": "In our tests of r²SCAN on three strongly magnetic metals, the net moment's fall with pressure was within 12% of the measured one in two of them, but three times too small in YFe₂, and in 29 crystals whose d ln m/d ln V was 1 or more, another meta-GGA found no magnetic order in half, and typically differed by a factor of two in the rest."}, "notes": ["The remaining notes are on the crystal's structure and ground state.", "r²SCAN can give a metal moments that are too large, or that the real one lacks, and can choose the wrong order.", "r²SCAN puts the magnetic metals Cr, Fe and Co too low in energy beside many of their compounds, so this crystal's energy above the hull may be too high."], "caution": "The crystal's structure or ground state is in some doubt; see the notes after the results.", "values": {"log_moment_slope_with_log_volume": 3.75, "hydrostatic_bulk_modulus_GPa": 72.0}, "structure": {"cell": {"a": 10.488}, "sites": [["Co", "32f", 0.3776, 0.3776, 0.3776], ["Rh", "4a", 0, 0, 0], ["Se", "8c", 0.25, 0.25, 0.25], ["Se", "24e", 0.2398, 0, 0]], "relaxed_in": "r²SCAN", "starting_structure": "a guess, made by putting other elements into another crystal's structure, and relaxing or resizing it with learned potentials"}, "ground_state": {"method": "r²SCAN", "program": "dft", "energy_above_hull_meV_per_atom": 68, "magnetic_order": "antiferromagnetic"}, "notes_on_the_results": {"notes": ["With 2% less and more volume (steps of 0.02 in ln V), and the shape and atoms relaxed, in the same magnetic order, the pressure changes by +1.53 and −1.35 GPa, which is a bulk modulus of 72.0 GPa.", "The integral of the spin density's size, which is 0.67 μB per atom, changes by −7.83% when squeezed and by +7.19% when stretched, so d ln m/d ln V is 3.75.", "The remaining notes are on the crystal's structure and ground state.", "In its magnetic order, a distortion strains the crystal by up to 0.7%, which is averaged out in the structure that is given."]}, "run_times": {"this_property": ["r²SCAN relaxation in a fixed cell, 6 runs (34 atoms, 150 k-points, spin-polarised): from 2.9 min (2 steps) to 4.3 min (4 steps) on 16 vCPUs (Intel Xeon), summing to 22 min."]}}